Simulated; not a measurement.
{"formula": "Ni2PtSi", "space_group": "Fmmm", "property": "orbital make-up of the electronic states", "method": {"name": "r²SCAN, with Löwdin's projections of the states", "program": "our DFT code", "known_error": "In our tests on 61 crystals, our DFT code and VASP agreed within 0.05 eV on a centre and 1 point on a share nine times in ten, but another choice of orbitals often changes a share by 10 to 60% of itself, and typically moves a centre by 0.1 eV, or by 0.3 for an early metal's d and 0.7 for a metal's p."}, "notes": ["Our DFT code projects the states on free atoms' orbitals, made orthogonal by Löwdin's method, and our own script averages over energy, so counts and shares are approximate.", "A shell's centre is the mean energy of the middle 80% of its filled states, over all its element's atoms, and its marks are the means around their 10% and 90% points. Its count includes its share of the bonds, so a formally empty shell has one too.", "Energies are from the Fermi level, and states are counted down to −12 eV, or −17 for Si 3p. A shell may have gaps between its marks, so its centre is a mean and needn't be a level. Weight in a distant band can pull a mark far out, and the centre too.", "Densities of states are of both spins, and are converged to about 5%, except beside narrow peaks and in dips. Those at the Fermi level are averaged over about 0.1 eV, so beside a steep edge they take in its tail.", "The rest of the states lies in shells that aren't named, such as most elements' outer s, or in no orbital, as between the atoms. Most metals' empty p shells aren't projected on, so their neighbours' counts and shares take in part of that weight.", "These states are calculated without spin–orbit coupling, which would split Pt 5d."], "values": {"filled_shells": {"Ni 3d": {"electrons_per_atom": 8.9, "centre_eV": -1.91, "lower_mark_eV": -4.2, "upper_mark_eV": -0.6}, "Pt 5d": {"electrons_per_atom": 9.0, "centre_eV": -4.49, "lower_mark_eV": -6.8, "upper_mark_eV": -1.4}, "Si 3p": {"electrons_per_atom": 2.9, "centre_eV": -5.37, "lower_mark_eV": -8.0, "upper_mark_eV": -2.3}}, "states_at_the_fermi_level_per_eV_per_atom": 0.3, "mean_states_per_eV_per_atom_in_ranges_from_the_fermi_level": {"−1.5 to 0 eV": 1.44, "−0.3 to 0 eV": 0.83, "0 to 0.3 eV": 0.2, "0 to 1.5 eV": 0.39}, "shares_at_the_fermi_level_percent": {"Ni 3d": 71, "Pt 5d": 17, "Si 3p": 5, "the rest": 6}, "states_at_the_fermi_level_per_eV_per_atom_of_its_element": {"Ni 3d": 0.42, "Pt 5d": 0.2, "Si 3p": 0.064}}, "structure": {"cell": {"a": 7.024, "b": 7.336, "c": 7.393}, "sites": [["Ni", "8f", 0.25, 0.25, 0.25], ["Ni", "8i", 0, 0, 0.2127], ["Pt", "8g", 0.2918, 0, 0], ["Si", "8h", 0, 0.2316, 0]], "relaxed_in": "r²SCAN", "starting_structure": "a calculated one from the Alexandria database"}, "ground_state": {"method": "r²SCAN", "program": "our DFT code", "energy_above_hull_meV_per_atom": 51, "magnetic_order": "none"}, "notes_on_the_results": {"notes": ["Within 1.5 eV of the Fermi level the density of states, per eV and atom and averaged over about 0.1 eV, is highest (2.31) at the lower end of that range. Within 1.5 eV of the Fermi level it is lowest (0.19) at +0.15 eV."]}, "run_times": {"this_property": ["Our DFT code, r²SCAN single point with density of states (8 atoms, 10×10×10 k-mesh, 18×18×18 k-mesh for the density of states): 32 s on 16 vCPUs (AMD EPYC)."]}}